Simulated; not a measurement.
{"step": "H in the O vacancy + H on a nearby anion → the vacancy + H₂, in a cell of charge +2", "site": "a vacancy of O", "place": "5.1 Å into the amorphous Al₂O₃ from interface 2, amorphous InGa₃Zn₂O₈ over amorphous Al₂O₃", "stack": "amorphous Al₂O₃ on amorphous InGa₃Zn₂O₈", "series": ["the reactions of one O vacancy (at O234, a vacancy of O) in a stack of amorphous Al₂O₃ on amorphous InGa₃Zn₂O₈, by the reagent", "the step H in the O vacancy + H on a nearby anion → the vacancy + H₂, in a cell of charge +2, at the O vacancy of amorphous Al₂O₃ in a stack of amorphous Al₂O₃ on amorphous InGa₃Zn₂O₈, by its depth at interface 2, amorphous InGa₃Zn₂O₈ over amorphous Al₂O₃", "H in the O vacancy + H on a nearby anion → the vacancy + H₂, in a cell of charge +2, at the vacancy that O234 leaves in a stack of amorphous Al₂O₃ on amorphous InGa₃Zn₂O₈, and in stacks made from the same glass, by the channel's share of In among In and Ga"], "model": "The clean cell has 270 atoms and is 11.0 × 11.0 Å in the plane. It repeats 14 Å of amorphous InGa₃Zn₂O₈ and 11 Å of amorphous Al₂O₃, with no vacuum. The periodic stack has 14 Å of amorphous InGa₃Zn₂O₈ and 11 Å of amorphous Al₂O₃, with two abrupt interfaces and no hydrogen. Both glasses were melted and quenched together, with walls to keep their cations from mixing, on the learned potential NEP89, and then annealed on the learned potential PET-MAD, while a restraint kept the layers from polarising along the normal. This one was chosen from 8 that r²SCAN relaxed, by their energies, gaps, built-in fields and odd coordinations. It was quenched as InGaZnO₄, and Ga then replaced half of the In, evenly in depth and on the sites with fewer neighbours. r²SCAN aged it by keeping whichever of 1022 local disturbances lowered it, and relaxed its atoms and its period at a fixed area. The glass rearranged on that replacement, with atoms moving by up to 2.2 Å, so a site may have other neighbours than in the InGaZnO₄ stack. It is one model of many possible local structures.", "method": "Plane-wave PAW DFT in our DFT code, with waves that fade out about a cutoff of 510 eV and end at 561, the one k-point (¼, ¼, ¼) and 0.01 eV of Gaussian smearing. A model of springs sketched routes for this step, with its possible partners and the sides from which they meet. A learned potential followed those, and proposed 4 routes. The meta-GGA r²SCAN took a single point at each one's top, and relaxed the ends of each, with all atoms free in a fixed lattice. It ran a climbing-image nudged elastic band of five inner images on 2 of them, and the one with about the lowest top is given, with a preference for the named bonds and for low ends. The screened hybrid HSE06 then relaxed that route's ends and band again. The values in the double range-separated hybrid HISS are single points on HSE06's structures. A charge's periodic images are removed by this study's own solution of Komsa and Pasquarello's model for layered dielectrics. A band edge is the bulk's in the same functional, lined up by the potential in its layer. Every functional's start, top and end were solved with a search for lower electronic states. This is one step at one site of one model, and another mechanism can be lower. The energies have no vibrations, tunnelling or temperature.", "known_errors": "Against 10 measured activation energies of H₂'s reaction with dangling bonds and of the H's loss, with zero-point terms, HSE06 was 0.35 eV off on average (16% of their size). That missed our marks, but beat predicting no change between like cases. The others' mean misses were: HISS 0.36 eV (17%), r²SCAN 0.39 eV (18%). At the Si and Ge of a channel, its barriers counted from H₂ in the gas were on average 0.33 eV too low (21%), and its energies to free an H atom 0.48 eV too high (18%). Some of the measured barriers count from H₂ dissolved in the oxide, which could move that first error by 0.1 eV (6%) either way. Those are all in Si, SiGe, SiC or SiO₂, and no other material's, passivant's or step's energy was checked. In 162 cases drawn at random, a wider search from another seed found a top over 0.1 eV lower in r²SCAN for 11, by up to 1.05 eV (65% of its barrier). In 124 cases, VASP's r²SCAN barrier on the same structures differed by 0.01 eV on average (0.9%).", "notes": ["In HSE06 the end's H₂ is stretched, so it is bound to the site and not free.", "In r²SCAN another route's start, with the reactants placed otherwise, lies 0.23 eV under this one's, so the barrier from there is that much higher.", "The two paths differ in whether O73–Al151 changes, so some of the functionals' spread may come from that."], "conventions": "The reaction energy is the end's less the start's. Each is this route's own local minimum, with the reactants or the products side by side, and their lowest form can lie well under it. Atoms keep their numbers in the clean stack, but for added ones and the site's own H, which follow those, and z runs across the layers. Each near atom is given in one periodic image, so a bond may cross the cell's edge. An IAO charge is an atom's charge in our DFT code's intrinsic atomic orbitals. This thin cell's gap is wider than the bulk's, so it can hold a carrier on atoms that it would leave in a thick layer.", "bonds_in_HSE06": {"broken": ["Al150–H271", "O270–H272"], "formed": ["O73–Al151", "H271–H272"]}, "barrier_eV": {"HSE06": 0.74, "HISS": 0.82, "r²SCAN": 0.67}, "reverse_barrier_eV": {"HSE06": 0.07, "HISS": 0.12, "r²SCAN": 0.02}, "reaction_energy_eV": {"HSE06": 0.68, "HISS": 0.71, "r²SCAN": 0.65}, "agreement_of_the_functionals": {"spread_of_the_barrier": "0.15 eV, or 20% of HSE06's barrier", "all_give_the_reaction_energy_one_sign": true}, "paths": {"HSE06": {"distance_along_it_angstrom": [0.0, 0.48, 0.51, 0.82, 1.33, 1.8, 2.43], "uncorrected_energy_eV": [0.0, 0.02, 0.03, 0.05, 0.35, 0.77, 0.7], "lengths_angstrom": {"O73–Al151": [2.66, 2.29, 2.29, 2.21, 2.21, 2.2, 2.2], "Al150–H271": [1.7, 1.73, 1.73, 1.76, 1.97, 2.12, 2.4], "Al158–H271": [3.03, 3.1, 3.1, 3.1, 3.1, 3.09, 2.87], "Al167–H271": [1.64, 1.63, 1.63, 1.64, 1.63, 1.71, 1.83], "O270–H272": [0.97, 0.97, 0.97, 0.97, 1.01, 1.41, 1.81], "H271–H272": [1.96, 1.82, 1.79, 1.72, 1.28, 0.86, 0.78]}}, "r²SCAN": {"distance_along_it_angstrom": [0.0, 0.46, 0.86, 1.32, 1.73, 2.37, 2.83], "uncorrected_energy_eV": [0.0, 0.01, 0.11, 0.42, 0.71, 0.64, 0.64], "lengths_angstrom": {"Al150–H271": [1.7, 1.71, 1.79, 2.0, 2.12, 2.4, 2.4], "Al158–H271": [3.02, 3.06, 3.11, 3.11, 3.08, 2.86, 2.85], "Al167–H271": [1.63, 1.63, 1.63, 1.64, 1.71, 1.84, 1.84], "O270–H272": [0.98, 0.98, 0.98, 1.05, 1.42, 1.82, 1.82], "H271–H272": [1.98, 1.93, 1.59, 1.19, 0.86, 0.77, 0.77]}}}, "hydrogen's_vibrations_in_r²SCAN": {"moving_atoms_with_all_others_held": ["H271", "H272"], "harmonic_modes_per_cm": {"start": [802, 853, 903, 1014, 2108, 3453], "top": ["326i", 562, 973, 1203, 1675, 2718], "end": [328, 555, 794, 1024, 1228, 3864]}, "zero_point_energy_to_add_eV": {"barrier": {"H": -0.124, "D": -0.088}, "reverse_barrier": {"H": -0.041, "D": -0.029}, "reaction_energy": {"H": -0.083, "D": -0.059}}}, "rates": {"about": "Estimates as (kT/h) exp(−barrier/kT), with any zero-point term above, and with no entropy or tunnelling. They are for atoms that already lie as at that end, so the supply of a reactant isn't in them. A barrier under 0.15 eV has none, nor has a path with no top between its ends, or an end that is held or that lies over a dip. The isotope ratio is from the harmonic partition functions of the modes above. An error of 0.1 eV is a factor of 18 at 125 °C, and of 6 at 400 °C.", "forward at 125 °C": {"log10_per_second": {"HSE06": 5.1, "HISS": 4.1, "r²SCAN": 6.0}, "spread_in_decades": 1.9, "rate_over_that_with_D_for_every_moving_H": 3.0}, "forward at 400 °C": {"log10_per_second": {"HSE06": 8.5, "HISS": 7.9, "r²SCAN": 9.1}, "spread_in_decades": 1.2, "rate_over_that_with_D_for_every_moving_H": 2.1}}, "electrons_in_HSE06": {"gap of amorphous InGa₃Zn₂O₈, eV": 2.86, "start": {"iao_charges": {"H271": -0.28, "H272": 0.4, "Al167": 1.25, "Al158": 1.36, "Al150": 1.22, "O270": -0.71}}, "top": {"iao_charges": {"H271": -0.12, "H272": 0.23, "Al167": 1.29, "Al158": 1.35, "Al150": 1.29, "O270": -0.85}}, "end": {"iao_charges": {"H271": 0.05, "H272": 0.1, "Al167": 1.31, "Al158": 1.34, "Al150": 1.29, "O270": -0.9}}}, "ends_in_HSE06": {"start": [{"atom": "H271", "bonds_angstrom": {"Al167": 1.637, "Al150": 1.705}, "bond_angles_degrees": [157.3]}, {"atom": "H272", "bonds_angstrom": {"O270": 0.973}}, {"atom": "Al167", "bonds_angstrom": {"H271": 1.637, "O201": 1.753, "O220": 1.763, "O213": 1.834, "O200": 2.057}}, {"atom": "Al158", "bonds_angstrom": {"O236": 1.724, "O267": 1.77, "O249": 1.82, "O208": 1.983}, "bond_angles_degrees": [85.0, 95.7, 103.4, 119.3, 119.3, 131.0]}, {"atom": "Al150", "bonds_angstrom": {"H271": 1.705, "O233": 1.837, "O219": 1.844, "O236": 1.911, "O199": 1.989, "O270": 2.014}}, {"atom": "O270", "bonds_angstrom": {"H272": 0.973, "Al157": 1.915, "Al174": 1.93, "Al150": 2.014}, "bond_angles_degrees": [93.7, 94.3, 101.3, 101.9, 128.5, 129.0]}], "end": [{"atom": "H271", "bonds_angstrom": {"H272": 0.775, "Al167": 1.833}, "bond_angles_degrees": [85.3]}, {"atom": "H272", "bonds_angstrom": {"H271": 0.775}}, {"atom": "Al167", "bonds_angstrom": {"O220": 1.739, "O201": 1.762, "O213": 1.783, "H271": 1.833, "O200": 1.889}}, {"atom": "Al158", "bonds_angstrom": {"O236": 1.719, "O267": 1.773, "O249": 1.814, "O208": 1.975}, "bond_angles_degrees": [85.6, 97.8, 103.8, 115.6, 119.5, 132.7]}, {"atom": "Al150", "bonds_angstrom": {"O233": 1.774, "O270": 1.842, "O236": 1.882, "O219": 1.9, "O199": 1.958}}, {"atom": "O270", "bonds_angstrom": {"Al157": 1.81, "Al174": 1.832, "Al150": 1.842}, "bond_angles_degrees": [95.1, 129.3, 130.3]}]}, "near_atoms_in_HSE06_angstrom": {"start": {"H272": [-0.12, -0.5, -0.71], "H271": [0.09, 0.87, 0.66], "O270": [-1.07, -0.67, -0.6], "Al150": [-1.62, 0.85, 0.61], "Al167": [1.61, 1.19, 0.14], "O213": [2.03, -0.13, -1.05], "O196": [0.9, -2.34, -0.02], "Al174": [-0.82, -2.53, -0.15], "O236": [-1.53, -0.33, 2.11], "O199": [-1.52, 2.37, -0.67], "Al157": [-1.62, -1.03, -2.4], "O201": [2.17, 1.2, 1.81], "O220": [1.25, 2.77, -0.56], "O115": [0.1, -1.0, -2.95], "O233": [-3.32, 0.18, 0.52], "O262": [-2.38, 0.59, -2.51], "O219": [-2.14, 2.28, 1.65], "O98": [-1.47, -2.81, -1.87], "Al158": [-0.76, 0.3, 3.51], "Al151": [-3.14, -1.34, 1.54], "O267": [0.95, -0.07, 3.81], "O200": [3.5, 1.85, -0.34], "Al186": [4.04, 0.44, -1.3], "Al145": [-2.86, 3.3, 0.2], "Al190": [3.76, 1.96, 1.5], "O249": [-0.87, 2.08, 3.86], "Al188": [2.85, 3.64, -0.5], "O194": [-0.52, -1.94, 4.89], "O208": [-2.35, 0.15, 4.7], "O73": [-3.0, -2.49, 3.94], "Al185": [-2.69, 2.1, 4.31], "Al181": [-1.46, -0.86, 5.99]}, "top, those over 0.1 Å from the start": {"H272": [0.0, 0.0, 0.0], "H271": [0.32, 0.48, 0.64], "O270": [-1.15, -0.63, -0.54], "Al150": [-1.79, 0.76, 0.58], "Al167": [1.78, 1.14, 0.04], "O213": [2.16, -0.18, -1.11], "Al174": [-0.8, -2.4, -0.12], "O199": [-1.48, 2.29, -0.6], "Al157": [-1.51, -0.96, -2.31], "O233": [-3.43, 0.09, 0.62], "Al151": [-3.15, -1.44, 1.7], "O73": [-2.94, -2.36, 3.69]}, "end, those over 0.1 Å from the start": {"H272": [0.3, -0.01, 0.29], "H271": [0.52, 0.26, 0.98], "O270": [-1.19, -0.62, -0.54], "Al150": [-1.79, 0.73, 0.55], "Al167": [1.82, 1.14, 0.03], "O213": [2.16, -0.18, -1.11], "Al174": [-0.8, -2.37, -0.13], "O199": [-1.47, 2.28, -0.6], "Al157": [-1.51, -0.94, -2.3], "O233": [-3.44, 0.09, 0.63], "Al151": [-3.15, -1.44, 1.69], "Al186": [4.12, 0.38, -1.33], "O73": [-2.95, -2.36, 3.69]}}, "other_routes_in_r²SCAN": ["Its top lies 0.08 eV over the given one's."], "run_times": ["r²SCAN relaxation in our DFT code (270 atoms): 85 s on 16 vCPUs (AMD EPYC).", "r²SCAN single point with a search for lower states in our DFT code, 4 runs (270 to 271 atoms): 137 to 325 s each on 16 vCPUs (AMD EPYC, Intel Xeon).", "sketches of the reaction's routes from a model of springs: 7 s on 2 vCPUs (AMD EPYC).", "searches for saddles and their ends with a learned potential, and not DFT (271 atoms): 59 s on one shared H100.", "r²SCAN single point in our DFT code, 4 runs (271 atoms): 43 to 69 s each on 16 vCPUs (AMD EPYC, Intel Xeon).", "r²SCAN relaxation of a reaction's end in our DFT code, 8 runs (271 atoms): 102 to 236 s each on 16 vCPUs (AMD EPYC, Intel Xeon).", "r²SCAN elastic band in our DFT code, 2 runs (271 atoms): 859 to 1,452 s each on 16 vCPUs (AMD EPYC, Intel Xeon).", "HSE06 relaxation in our DFT code (270 atoms): 25 s on one H200.", "HSE06 single point with a search for lower states in our DFT code (270 atoms): 588 s on 32 vCPUs (AMD EPYC).", "HSE06 relaxation of a reaction's end in our DFT code, 2 runs (271 atoms): 15 to 20 s each on one H200.", "HSE06 elastic band in our DFT code (271 atoms): 88 s on one H200.", "HSE06 single point with a search for lower states in our DFT code, 3 runs (271 atoms): 34 to 35 s each on one H200.", "HISS single point with a search for lower states in our DFT code, 3 runs (271 atoms): 50 to 53 s each on one H200.", "HISS single point with a search for lower states in our DFT code (270 atoms): 559 s on 32 vCPUs (AMD EPYC).", "r²SCAN displacements of hydrogen in our DFT code, 3 runs (271 atoms): 364 to 940 s each on 16 vCPUs (AMD EPYC, Intel Xeon)."]}